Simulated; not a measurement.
{"formula": "YIrCu4", "space_group": "F-43m", "property": "Bader charges", "method": {"name": "r²SCAN, with Bader's analysis of the density", "program": "our DFT code", "known_error": "In our tests on over 100 crystals, our DFT code's and VASP's mean charges of an element differed by 0.01 e in the median, and by about 0.3 e at most, in perchlorates, where our DFT code's match a calculation with all the electrons."}, "notes": ["A Bader charge is not an oxidation state: in a salt it's usually smaller, and in an alloy it also counts how the atoms share the space.", "Our own script averages the atoms' charges, and gives any maximum of the density on a bond between two like atoms of a non-metal or metalloid to those atoms.", "Electrons between the atoms, as in an electride, count as an atom's unless the density has a maximum there.", "The values leave out spin–orbit coupling."], "values": {"mean_charges_e": {"Y": 1.7, "Ir": -1.1, "Cu": -0.15}, "mean_basin_volumes_Å3": {"Y": 13.1, "Ir": 21.9, "Cu": 12.3}}, "structure": {"cell": {"a": 6.964}, "sites": [["Y", "4a", 0, 0, 0], ["Ir", "4c", 0.25, 0.25, 0.25], ["Cu", "16e", 0.6239, 0.6239, 0.6239]], "relaxed_in": "r²SCAN", "starting_structure": "a calculated one from the Alexandria database"}, "ground_state": {"method": "r²SCAN", "program": "our DFT code", "energy_above_hull_meV_per_atom": 95, "magnetic_order": "none"}, "run_times": {"this_property": ["Our DFT code, r²SCAN single point with Bader charges (6 atoms, 1,024 k-points): 16 s on 4 vCPUs (Intel Xeon)."]}}